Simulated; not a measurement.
{"formula": "Au3InSn2", "space_group": "I4/mmm", "property": "plasma frequency and Fermi velocity", "method": {"name": "r²SCAN", "program": "The DFT code and BoltzTraP2 26.3.1", "known_error": "In our tests on 28 metals, its plasma frequencies missed the measured ones by 13% in the median and were mostly too high, most of all in the magnets Fe and FeSn, at 1.7 and 2.6 times the measured."}, "notes": ["BoltzTraP2 interpolated the bands from 2208 irreducible k-points. The sums over the Fermi surface are at 300 K, without spin–orbit coupling. The plasma frequency is Drude's, unscreened. All electrons are taken to have one mean free path λ, which isn't calculated. Correlations that make electrons heavier are left out."], "values": {"plasma_frequency_eV": 8.97, "rms_fermi_velocity_1e5_m_per_s": 12.9, "resistivity_times_mean_free_path_1e-16_ohm_m2": 8.25, "lowest_plasma_frequency_eV": 8.91, "highest_plasma_frequency_eV": 9.1, "resistivity_times_mean_free_path_along_best_axis_1e-16_ohm_m2": 8.22, "resistivity_times_mean_free_path_along_worst_axis_1e-16_ohm_m2": 8.27}, "structure": {"cell": {"a": 4.034, "c": 16.976}, "sites": [["Au", "2a", 0, 0, 0], ["Au", "4e", 0, 0, 0.3325], ["In", "2b", 0, 0, 0.5], ["Sn", "4e", 0, 0, 0.165]], "relaxed_in": "r²SCAN", "starting_structure": "a calculated one from the Alexandria database"}, "ground_state": {"method": "r²SCAN", "program": "dft", "energy_above_hull_meV_per_atom": 57, "magnetic_order": "none"}, "notes_on_the_results": {"notes": ["The plasma frequency is 8.91 eV in the ab plane and 9.10 along c, with a root mean square of 8.97. On their own k-mesh, these sums have 0.43 states per eV and atom at the Fermi level.", "The resistivity times λ is 8.27 × 10⁻¹⁶ Ω m² in the ab plane and 8.22 along c, with a harmonic mean of 8.25."]}, "run_times": {"this_property": ["r²SCAN single point with band energies, 2 runs (6 atoms, 400 k-points): 14 s (bands at 60 k-points) and 19 s (bands at 157 k-points) on 4 vCPUs (AMD EPYC).", "r²SCAN single point with band energies, 8 runs (6 atoms, 400 k-points): from 9 s (bands at 351 k-points) to 20 s (bands at 918 k-points) on 16 vCPUs (AMD EPYC), summing to 1.8 min.", "BoltzTraP2, band interpolation and Boltzmann transport, 5 runs (6 atoms, 9 bands): from 23 s (60 irreducible k-points) to 82 s (2,208 irreducible k-points) on 4 vCPUs (Intel Xeon), summing to 3.5 min.", "Together these used 46 vCPU-minutes."]}}